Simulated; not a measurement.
{"formula": "Pt9Sn2Bi", "space_group": "P4/mmm", "property": "relaxed structure and formation energy", "method": {"name": "r²SCAN", "program": "dft", "known_error": "On alloys and other crystals with few anions or none in our tests, it missed measured formation enthalpies by 0.05 eV per atom and volumes by 1.5% on average. Its competing phases and elements may have used any of our builds. Put on one zero, their energies agreed within 0.13 meV per atom in nine of ten, but about one magnetic run in fifty ended in another state."}, "notes": ["A learned potential took the relaxation's first steps, and DFT finished it. No distortion of lower symmetry was looked for, except any that an order of spins or orbitals brings, so the crystal may be unstable against one.", "The values with spin–orbit coupling rest on a further run, with no atom moved. All the others leave it out. In our tests on four compounds of Pb, formation energies lay 0.12 eV per atom below measured enthalpies on average without the coupling, and 0.03 below with it.", "The hull is built from a list of measured and predicted phases of these elements, in the same method. Most of those were relaxed by a learned potential and then loosely by DFT, which in a few left the potential's cell as it was.", "In our tests the cohesive energies of 22 transition metals missed by 0.4 eV per atom on average, and a compound carries its elements' errors in proportion.", "Without spin–orbit coupling, which lowers free atoms of Tl, Pb, Bi and Po, the cohesive energy is too high.", "The states at the Fermi level are averaged over about 0.1 eV.", "A label such as Pt1 counts that element's sites, in the structure's order.", "The formation energy is relative to fcc Pt, grey Sn and rhombohedral Bi.", "Our list of phases has no other structure of this formula, so none was compared.", "r²SCAN puts grey tin, the reference for Sn, about 0.1 eV per atom too far below white tin, the metal (against the real difference in Mehl et al., arXiv:2010.07168). So a metal's formation energy can be about 0.1 eV too high for each Sn atom, as our fit to measured intermetallics also finds, with a wide scatter. That changes its energy above the hull only where elemental Sn is a competing phase."], "structure": {"cell": {"a": 4.068, "c": 12.156}, "sites": [["Pt", "1a", 0, 0, 0], ["Pt", "2e", 0, 0.5, 0.5], ["Pt", "2g", 0, 0, 0.3361], ["Pt", "4i", 0, 0.5, 0.1756], ["Sn", "2h", 0.5, 0.5, 0.3377], ["Bi", "1c", 0.5, 0.5, 0]], "relaxed_in": "r²SCAN", "before_relaxation": {"source": "a calculated one from the Alexandria database", "space_group": "P4/mmm", "cell": {"a": 4.106, "c": 12.252}, "sites": [["Pt", "1a", 0, 0, 0], ["Pt", "2e", 0, 0.5, 0.5], ["Pt", "2g", 0, 0, 0.3365], ["Pt", "4i", 0, 0.5, 0.1757], ["Sn", "2h", 0.5, 0.5, 0.3372], ["Bi", "1c", 0.5, 0.5, 0]]}}, "values": {"formation_energy_eV_per_atom": -0.242, "energy_above_hull_meV_per_atom": 66, "cohesive_energy_eV_per_atom": 5.24, "band_gap_eV": 0.0, "states_at_fermi_level_per_eV_per_atom": 0.3, "unenhanced_sommerfeld_coefficient_mJ_per_K2_per_mol_of_atoms": 0.7, "density_g_per_cm3": 18.18, "volume_Å3_per_atom": 16.77, "magnetic_order": "none", "formation_energy_with_spin_orbit_eV_per_atom": -0.18, "band_gap_with_spin_orbit_eV": 0.0, "states_at_fermi_level_with_spin_orbit_per_eV_per_atom": 0.37, "dimensions_of_bonding": 3, "is_polar": false, "nearest_neighbours_Å": {"Pt–Pt": 2.82, "Pt–Sn": 2.83, "Pt–Bi": 2.88}, "neighbours": {"Pt1": "4 Bi at 2.88 Å and 8 Pt at 2.95 Å [cuboctahedron]", "Pt2": "4 Sn at 2.83 Å and 8 Pt (4 at 2.85 and 4 at 2.88 Å) [cuboctahedron]", "Pt3": "8 Pt (4 at 2.82 and 4 at 2.85 Å) and 4 Sn at 2.88 Å [cuboctahedron]", "Pt4": "8 Pt (2 at 2.82, 4 at 2.88 and 2 at 2.95 Å), 2 Sn at 2.83 Å and 2 Bi at 2.95 Å [cuboctahedron]", "Sn": "12 Pt (8 at 2.83 and 4 at 2.88 Å) [cuboctahedron]", "Bi": "12 Pt (4 at 2.88 and 8 at 2.95 Å) [cuboctahedron]"}, "shortest_distances_of_other_pairs_Å": {"Sn–Sn": 3.95}, "lowest_mixture_of_other_formulas": [{"formula": "Pt3Sn", "space_group": "Pm-3m", "share_of_atoms": 0.667, "formation_energy_eV_per_atom": -0.393, "structure_is_from": "the Materials Project"}, {"formula": "PtBi", "space_group": "P6_3/mmc", "share_of_atoms": 0.167, "formation_energy_eV_per_atom": -0.277, "structure_is_from": "the Materials Project"}, {"formula": "Pt", "share_of_atoms": 0.167}], "energy_above_that_mixture_meV_per_atom": 66}, "notes_on_the_results": {"notes": ["No lower state came from starting with parallel spins."]}, "run_times": {"relaxation_and_ground_state": ["The learned potential PET-MAD, first guess at the structure, which DFT may not use (12 atoms): 18 s on 4 vCPUs (AMD EPYC).", "r²SCAN single point, 5 runs (12 atoms): from 9 s (144 k-points, light settings) to 23 s (432 k-points) on 4 vCPUs (Intel Xeon), summing to 81 s.", "r²SCAN relaxation (12 atoms, 243 k-points, 4 steps): 10 s on 16 vCPUs (Intel Xeon).", "r²SCAN single point with band energies (12 atoms, 256 k-points, bands at 130 k-points): 8 s on 16 vCPUs (AMD EPYC).", "r²SCAN single point with density of states (12 atoms, 147 k-points, 1,176-point k-mesh for the density of states): 15 s on 16 vCPUs (Intel Xeon).", "r²SCAN+SOC single point with density of states (12 atoms, 147 k-points, 1,176-point k-mesh for the density of states): 30 s on 16 vCPUs (Intel Xeon).", "Together these used 23 vCPU-minutes."]}}